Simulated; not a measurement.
{"formula": "AlTe", "space_group": "P6_3/mmc", "property": "Bader charges", "method": {"name": "r²SCAN+rVV10, with Bader's analysis of the density", "program": "our DFT code", "known_error": "In our tests on over 100 crystals, our DFT code's and VASP's mean charges of an element differed by 0.01 e in the median, and by about 0.3 e at most, in perchlorates, where our DFT code's match a calculation with all the electrons."}, "notes": ["A Bader charge is not an oxidation state: in a salt it's usually smaller, and in an alloy it also counts how the atoms share the space.", "Our own script averages the atoms' charges, and gives any maximum of the density on a bond between two like atoms of a non-metal or metalloid to those atoms.", "The values leave out spin–orbit coupling.", "The remaining notes are on the crystal's structure and ground state.", "Without spin–orbit coupling, a narrow gap in r²SCAN+rVV10 of a compound of Sb, Te, Hg or Tl can be too wide as well as too narrow."], "caution": "Some of these results are doubtful; see the notes after them.", "values": {"mean_charges_e": {"Al": null, "Te": -1.34}, "mean_basin_volumes_Å3": {"Al": 11.7, "Te": 47.7}, "electrons_outside_the_atoms_per_formula_unit": null}, "structure": {"cell": {"a": 4.08, "c": 17.404}, "sites": [["Al", "4f", "1/3", "2/3", 0.1764], ["Te", "4f", "1/3", "2/3", 0.6035]], "relaxed_in": "r²SCAN+rVV10", "starting_structure": "a calculated one, made by putting other elements into a structure from the Materials Project or the Crystallography Open Database and relaxing it with the learned potential PET-OMat"}, "ground_state": {"method": "r²SCAN+rVV10", "program": "our DFT code", "energy_above_hull_meV_per_atom": 2, "magnetic_order": "none"}, "notes_on_the_results": {"notes": ["The density has maxima away from the nuclei, whose 0.35 electrons per formula unit belong to no atom.", "Some are so faint that a small change of the density could remove them. Al has +1.68 e with them and about +1.34 without, so its charge is not settled.", "The basins leave out 5% of the cell, where the density is under 0.001 electrons per bohr³ or belongs to no atom."]}, "run_times": {"this_property": ["Our DFT code, r²SCAN+rVV10 single point with Bader charges (8 atoms, 243 k-points): 20 s on 4 vCPUs (AMD EPYC)."]}}